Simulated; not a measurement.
{"formula": "La2MgTiO6", "space_group": "P2_1/c", "property": "relaxed structure and ground state", "method": {"name": "r²SCAN+rVV10", "program": "dft", "in_general": "The crystal is relaxed with density functional theory in a plane-wave PAW code, using r²SCAN+rVV10, with spin. That is r²SCAN, a meta-GGA functional, with the nonlocal rVV10 term for dispersion forces. DFT starts from a learned potential's guess (PET-MAD or PET-OMat) where that lies near the starting structure, and from the starting structure too where the guess goes far. A few collinear magnetic orders are tried wherever a moment survives, and the relaxation keeps the starting symmetry unless such an order lowers it. All this is at 0 K, for perfectly ordered crystals, without zero-point energy, spin–orbit coupling or a Hubbard U."}, "values": {"volume_Å3_per_atom": 12.09, "density_g_per_cm3": 6.13, "formation_energy_eV_per_atom": -3.634, "cohesive_energy_eV_per_atom": 6.86, "band_gap_eV": 3.69, "least_direct_gap_eV": 3.69, "magnetic_order": "none"}, "structure": {"cell": {"a": 5.545, "b": 5.562, "c": 9.595, "beta": 125.22}, "sites": [["La", "4e", 0.2557, 0.0304, 0.7495], ["Mg", "2a", 0, 0, 0], ["Ti", "2d", 0.5, 0, 0.5], ["O", "4e", 0.1805, 0.0156, 0.2566], ["O", "4e", 0.2632, 0.7099, 0.0397], ["O", "4e", 0.3317, 0.2216, 0.041]], "relaxed_in": "r²SCAN+rVV10", "starting_structure": "a measured one from the Crystallography Open Database", "before_relaxation": {"space_group": "P2_1/c", "cell": {"a": 5.547, "b": 5.562, "c": 9.603, "beta": 125.24}, "sites": [["La", "4e", 0.2562, 0.0296, 0.7504], ["Mg", "2a", 0, 0, 0], ["Ti", "2d", 0.5, 0, 0.5], ["O", "4e", 0.1819, 0.0136, 0.2556], ["O", "4e", 0.2623, 0.7013, 0.0328], ["O", "4e", 0.3345, 0.2379, 0.0552]]}}, "measured": ["Measured at an unlisted temperature: a = 5.547 Å, b = 5.562 Å, c = 9.603 Å and β = 125.24° (Lee et al., Journal of Materials Science. Letters 19, 131, 2000; COD 1521493). The relaxed volume is 0.1% smaller. In the measured cell, the relaxed fractional coordinates put every atom within 0.16 Å of its measured place."], "notes_on_the_results": {"notes": ["Relaxed La₂MgTiO₆: space group P2_1/c, 20 atoms in the primitive cell, 12.09 Å³ per atom, 6.13 g/cm³", "Neighbours: La has 9 O at 2.40 to 3.07 Å [1 more O at 3.17 Å]. Mg has 6 O (2 at 2.05 and 4 at 2.06 Å) [MgO₆ octahedron]. Ti has 6 O (2 at 1.95 and 4 at 1.96 Å) [TiO₆ octahedron]. O1 has 1 Ti at 1.96 Å, 1 Mg at 2.06 Å and 3 La (1 at 2.40, 1 at 2.57 and 1 at 3.07 Å). O2 has 1 Ti at 1.95 Å, 1 Mg at 2.06 Å and 3 La (1 at 2.44, 1 at 2.66 and 1 at 2.79 Å). O3 has 1 Ti at 1.96 Å, 1 Mg at 2.05 Å and 3 La (1 at 2.44, 1 at 2.66 and 1 at 2.79 Å). The shortest La–Mg distance is 3.26 Å, La–Ti 3.27 Å, La–La 3.88 Å and Mg–Ti 3.92 Å.", "Formation energy: −3.634 eV per atom, from double hcp La (space group P6_3/mmc), hcp Mg (space group P6_3/mmc), ω-Ti (space group P6/mmm, lower in r²SCAN+rVV10 than its usual form) and O₂ molecules.", "Magnetism: no moments survive from a start with parallel spins.", "Band gap (r²SCAN+rVV10): 3.69 eV, direct, at Γ."]}, "run_times": {"this_calculation": ["r²SCAN+rVV10 single point, 2 runs (20 atoms): 12 s (36 k-points, spin-polarised) and 34 s (150 k-points) on 16 vCPUs (AMD EPYC).", "r²SCAN+rVV10 relaxation (20 atoms, 36 k-points, 6 steps): 34 s on 16 vCPUs (AMD EPYC).", "r²SCAN+rVV10 single point with band energies (20 atoms, 36 k-points, bands at 91 k-points): 12 s on 16 vCPUs (AMD EPYC).", "r²SCAN+rVV10 single point with band energies (20 atoms, 36 k-points, bands at 15 k-points): 14 s on 4 vCPUs (AMD EPYC).", "Together these used 25 vCPU-minutes."]}}